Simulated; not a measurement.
{"formula": "Ba2PdZn4Ga3", "space_group": "P-4m2", "property": "optical response and colour of a metal", "method": {"name": "r²SCAN", "program": "dft", "known_error": "In our tests on 21 metals, its reflectance near 633 nm missed the measured one by 4 percentage points in the median, but by 19 to 28 in copper, TiN and AuAl₂, and in an earlier test by 38 in VN."}, "notes": ["The spectrum is that of independent particles, without local fields or spin–orbit coupling. The free electrons' damping isn't calculated, but taken as 0.1 eV. The transitions between bands are smeared by 0.1 eV, and their lifetimes, which would smooth peaks and dips, are left out.", "A reflectance is a flat surface's at normal incidence, and the colour is that of its mirror reflection in daylight. They and ε are means over polarisations. The film is free-standing and has that mean ε, and the sunlight is AM1.5G. The sphere is far smaller than the wavelength, and a value for a range is a mean over photon energy.", "The lowest plasmon is taken as the first energy at which ε₁ rises through zero with an ε₂ under 2, or under 5 if that zero is sharp. The strongest peak of energy loss can lie far higher. Over 8 eV ε₁ often grazes zero, so the plasmon can be many eV wide, and another zero could have counted. Its energy hasn't been tested against measurement."], "values": {"unscreened_plasma_energy_of_free_electrons_eV": 4.31, "least_unscreened_plasma_energy_over_polarisations_eV": 2.97, "polarisation_of_plasmon_and_onset": "across c", "lowest_plasmon_eV": 10.97, "interband_onset_eV": null, "reflectance_percent": {"450 nm": 52, "550 nm": 54, "633 nm": 61, "650 nm": 60}, "permittivity_at_633_nm": {"ε1": -5.7, "ε2": 18}, "interband_ε2": {"0.5 eV": 76, "0.75 eV": 42, "1 eV": 28, "1.25 eV": 24, "1.5 eV": 22, "2 eV": 17, "3 eV": 11, "5 eV": 5.5}, "plasmonic_quality_−ε1/ε2_at_633_nm": 0.32, "colour_CIELAB": {"L*": 79, "a*": 4, "b*": 4, "C*": 5}, "sunlight_absorbed_by_an_opaque_piece_percent": 38, "daylight_through_a_10_nm_film_percent": 28, "width_of_hyperbolic_range_eV": 0.0, "absorption_of_a_small_sphere_in_water_um2_per_um3": {"400 to 700 nm": 19, "700 to 1350 nm": 5.8}, "mean_interband_ε2_from_800_to_2500_nm": 35}, "structure": {"cell": {"a": 4.484, "c": 10.793}, "sites": [["Ba", "2g", 0, 0.5, 0.2471], ["Pd", "1a", 0, 0, 0], ["Zn", "1c", 0.5, 0.5, 0.5], ["Zn", "1d", 0, 0, 0.5], ["Zn", "2g", 0, 0.5, 0.8802], ["Ga", "1b", 0.5, 0.5, 0], ["Ga", "2g", 0, 0.5, 0.6267]], "relaxed_in": "r²SCAN", "starting_structure": "a calculated one from the Alexandria database"}, "ground_state": {"method": "r²SCAN", "program": "dft", "energy_above_hull_meV_per_atom": 63, "magnetic_order": "none"}, "notes_on_the_results": {"notes": ["The free electrons' plasma energy is 4.31 eV (4.8 across c and 3.0 along c). The plasmon is given for light polarised across c, where the crystal conducts best. With the transitions between bands, the lowest plasmon lies at 10.97 eV, where that polarisation's ε₁ rises through zero and ε₂, with the free electrons' part, is 0.80.", "For light polarised across c, the ε₂ of the transitions between bands is already over 1 at 0.3 eV, the lowest energy that is looked at, so no onset is given. A clear window, in which it stays under 1 just above the plasmon, is looked for only where the plasmon lies under 5 eV.", "At 633 nm, depending on the polarisation, it reflects 59% across c and 65% along c, a contrast of 6 points.", "The absorption of a small sphere of it in water has no strong, clear peak between 0.5 and 5 eV, but rises to 97 μm² per μm³ by 5 eV. The sphere's plasmon needs ε₁ near −3.5 and a small ε₂.", "From 2.34 eV to 2.99 eV, ε₁ is negative for one polarisation and positive for another, and that is the widest of several such stretches. But to count as hyperbolic it has to be larger in size than ε₂ in both, and no such range is 0.05 eV wide. Within that stretch it comes nearest at 2.48 eV, where ε is −5.9 + 14i across c and 1.4 + 9.6i along c."]}, "run_times": {"this_property": ["r²SCAN single point with independent-particle optics (10 atoms, 294 k-points, 147-point k-mesh for the optics, 142 bands, k·p interpolation between the k-points): 94 s on 4 vCPUs (AMD EPYC)."]}}